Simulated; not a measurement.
{"formula": "PbO", "space_group": "P4/nmm", "property": "relaxed structure and ground state", "method": {"name": "revPBE+D3", "program": "dft", "in_general": "The crystal is relaxed with density functional theory in a plane-wave PAW code, using revPBE+D3, with spin. That is revPBE, a GGA functional, with the D3(BJ) correction for dispersion forces. DFT starts from a learned potential's guess (PET-MAD or PET-OMat) where that lies near the starting structure, and from the starting structure too where the guess goes far. A few collinear magnetic orders are tried wherever a moment survives, and the relaxation keeps the starting symmetry unless such an order lowers it. All this is at 0 K, for perfectly ordered crystals, without zero-point energy, spin–orbit coupling or a Hubbard U.", "caveats": ["Spin–orbit coupling, which is left out, may narrow or close this gap. In our tests on 186 insulators with lead, pooled over methods from PBE and r²SCAN to hybrids and G₀W₀, it took 0.3 eV off the gap in the median, and up to 1.4."]}, "values": {"volume_Å3_per_atom": 19.94, "density_g_per_cm3": 9.29, "formation_energy_eV_per_atom": -1.051, "band_gap_eV": 1.23, "least_direct_gap_eV": 2.1, "magnetic_order": "none"}, "structure": {"origin_choice": 2, "cell": {"a": 4.049, "c": 4.864}, "sites": [["Pb", "2c", 0.25, 0.25, 0.2439], ["O", "2a", 0.75, 0.25, 0]], "relaxed_in": "revPBE+D3", "starting_structure": "a measured one from the Crystallography Open Database", "before_relaxation": {"space_group": "P4/nmm", "origin_choice": 2, "cell": {"a": 3.974, "c": 5.022}, "sites": [["Pb", "2c", 0.25, 0.25, 0.2356], ["O", "2a", 0.75, 0.25, 0]]}}, "measured": ["Measured at 295 K: a = 3.974 Å and c = 5.022 Å (Boher et al., Journal of Solid State Chemistry, 1985; COD 9012701). The relaxed volume is 0.5% larger. In the measured cell, the relaxed fractional coordinates put every atom within 0.05 Å of its measured place."], "notes_on_the_results": {"notes": ["Relaxed PbO: space group P4/nmm, 4 atoms in the primitive cell, 19.94 Å³ per atom, 9.29 g/cm³", "Neighbours: Pb has 4 O at 2.35 Å [PbO₄, all to one side, with angles of 75 and 119°]. O has 4 Pb at 2.35 Å. The shortest Pb–Pb distance is 3.72 Å.", "The strongest bonds, judged by their lengths, form layers, and the shortest contact between those is Pb–Pb at 3.80 Å.", "Formation energy: −1.051 eV per atom, from fcc Pb (space group Fm-3m) and O₂ molecules.", "Magnetism: no moments survive from a start with parallel spins.", "Band gap (revPBE+D3): 1.23 eV, indirect, from a point near k = (0.12, 0.02, 0.03) to M. The least direct gap is 2.10 eV, at M. Spin–orbit coupling, which is left out, may narrow or close this gap. In our tests on 186 insulators with lead, pooled over methods from PBE and r²SCAN to hybrids and G₀W₀, it took 0.3 eV off the gap in the median, and up to 1.4. Here k is in the reciprocal axes of the conventional cell."]}, "run_times": {"this_calculation": ["revPBE+D3 single point (4 atoms, 96 k-points, spin-polarised): 3 s on 4 vCPUs (AMD EPYC).", "revPBE+D3 relaxation, 3 runs (4 atoms): from 6 s (108 k-points, 5 steps) to 16 s (96 k-points, 11 steps) on 4 vCPUs (AMD EPYC), summing to 29 s.", "revPBE+D3 single point with band energies, 2 runs (4 atoms, 108 k-points): 2 s (bands at 90 k-points) and 3 s (bands at 17 k-points) on 4 vCPUs (AMD EPYC).", "s-dftd3, D3 dispersion energies at several volumes (4 atoms): 1 s on 4 vCPUs (AMD EPYC).", "Together these used 2.5 vCPU-minutes."]}}